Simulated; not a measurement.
{"formula": "NbCoB2", "space_group": "Pnma", "property": "surface energy and work function", "of": {"face": "(1 0 0)", "terminations": ["1.5 Co (out of 2 Co), with Nb at 0.80 Å beneath it as cut", "0.5 Co (out of 2 Co), with Nb at 0.78 Å, B at 0.99 Å, B at 1.44 Å, B at 1.53 Å, B at 1.98 Å, Nb at 2.20 Å, 2 Co at 3.00 Å and Nb at 3.81 Å beneath it as cut"]}, "method": {"name": "r²SCAN on a slab", "program": "dft", "known_error": "In our r²SCAN tests on four faces of Fe and Ni, work functions were 0.25 to 1.0 eV too low, and Fe's mean surface energy matched measurement; other magnets' are untested."}, "notes": ["The slab was started in the crystal's magnetic order, and no other was tried at the face.", "The surface stress is rough: in our test on one face of a metal, it went from 0.8 to 1.9 N/m with the mesh and the thickness.", "The moments are sizes, for each element's outermost atoms, however deep those lie. Each is within a sphere whose radius is about 0.4 of its atom's shortest bond, so a change in that bond at the face changes the value by that alone.", "The cut shares one plane's atoms unevenly between the two sides, and a face that ends in a whole plane can have very different values.", "The cut breaks 23.7 Nb–B (2.41 Å), 17.8 Co–B (2.04 to 2.16 Å), 17.8 Nb–Co (2.71 to 2.98 Å), 7.9 Nb–Nb (3.11 Å) and 4.0 Co–Co (2.41 Å) bonds per nm², for the two new faces together.", "The slab's two sides differ, so its energy and stress are their means, and any pair of numbers is in the order of the terminations.", "The slab is bare and stoichiometric. A learned potential (PET-OMat) chose its cut and starting positions, from which r²SCAN relaxed it, with its middle held. A reconstruction may have been missed, and no other thickness was tried.", "The remaining notes are on the crystal's structure and ground state.", "A real form can lie above another if it is made at high pressure or temperature. DFT can also misrank two forms, as r²SCAN puts rutile above anatase, and hcp Co above bcc.", "r²SCAN puts the magnetic metals Cr, Fe and Co too low in energy beside many of their compounds, so one that has been made can seem unstable, most of all where that element is among its competing phases.", "r²SCAN can give a metal moments that are too large, or that the real one lacks, and can choose the wrong order."], "structure": {"cell": {"a": 6.061, "b": 3.082, "c": 8.213}, "sites": [["Nb", "4c", 0.1328, 0.25, 0.1323], ["Co", "4c", 0.4956, 0.25, 0.8871], ["B", "4c", 0.168, 0.25, 0.8302], ["B", "4c", 0.2425, 0.25, 0.4226]], "relaxed_in": "r²SCAN", "starting_structure": "a measured one from the Crystallography Open Database", "slab": {"atoms": 64, "thickness_A": 12.1, "surface_cell": {"a": 3.08, "b": 16.43, "gamma": 90.0}}}, "values": {"mean_surface_energy_J_per_m2": 3.25, "work_function_eV": [4.45, 4.25], "mean_tensile_surface_stress_averaged_over_directions_N_per_m": 2.8, "outer_atoms_move_out_from_slab_middle_A": [{"Co": -0.02}, {"Co": -0.02}], "moment_within_spheres_of_topmost_atoms_μB": [{"Co": {"least": 1.48, "greatest": 1.88}}, {"Co": 1.48}], "their_moment_within_spheres_in_the_crystal_μB": [{"Co": 1.12}, {"Co": 1.12}]}, "ground_state": {"method": "r²SCAN", "program": "dft", "energy_above_hull_meV_per_atom": 18, "magnetic_order": "antiferromagnetic"}, "notes_on_the_results": {"notes": ["Another cut of this face gives 3.2 J/m², as the mean of its two sides.", "Another cut of this face gives 3.29 J/m².", "The remaining notes are on the crystal's structure and ground state.", "The crystal lies 18 meV per atom above another structure of this formula, one from our own calculations in space group Pnma too but with its atoms arranged differently."]}, "run_times": {"this_property": ["The learned potential PET-OMat, first guess at the structure, which DFT may not use (16 atoms): 8 s on 4 vCPUs (AMD EPYC).", "The learned potential PET-OMat, screening and relaxations of candidate slabs, 4 runs (at most 96 atoms): from 51 s (1 face) to 2.2 min (13 faces) on 16 vCPUs, summing to 5.0 min.", "r²SCAN relaxation in a fixed cell, 5 runs (spin-polarised, cell with vacuum): from 50 s (32 atoms, 60 k-points, 5 steps) to 5.9 min (64 atoms, 36 k-points, 6 steps) on 16 vCPUs (AMD EPYC), summing to 14 min.", "r²SCAN single point, 9 runs (spin-polarised): from 56 s (16 atoms, 1,296 k-points) to 5.8 min (64 atoms, 72 k-points, cell with vacuum) on 16 vCPUs (AMD EPYC), summing to 20 min.", "Together these used 10 vCPU-hours.", "These runs were for 5 cuts of its faces together."]}}